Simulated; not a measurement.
{"property": "how strain changes a hop's barrier", "host": "fluorite-type CaF2", "formula": "CaF2", "defect": "Be on a site of Ca paired with a vacancy of Ca", "symbol": "Be_Ca–v_Ca", "method": "Plane-wave PAW DFT, in a supercell of 120 sites with one k-point away from Γ, Gaussian smearing of 0.01 eV and no symmetry, at 0 K and without vibrations, dispersion or spin–orbit coupling. The starts are the lowest form and the highest saddle of the lowest path for long-range travel that a search with elastic bands had found in r²SCAN, without strain and with an older build. That path keeps the vacancy within 5.5 Å of the guest. r²SCAN relaxed the atoms to 0.005 eV/Å without strain, and to 0.01 at each strain of the series. The saddle, to twice those forces, came from a minimum-mode search that tested its curvature and order once but not its ends, and was mostly followed by relaxations across that mode and our own Newton steps along it. HSE06 and PBEsol each moved the atoms again, without strain. Each method has its own lattice and elastic constants, and its cutoff's middle is 570 eV in r²SCAN, 510 eV in HSE06 and 510 eV in PBEsol. Each relaxed cell was searched for lower electronic states. A strained one starts from the unstrained structure and magnetic order, so another form may come lower under strain. Dipoles come from the stress less the perfect supercell's, averaged over the defect's own symmetry. Charged formation energies have Kumagai and Oba's correction, with r²SCAN's static permittivity and its slope in the strain. Their dipoles take the band edge's own slope, in place of the program's estimated offset. A barrier is a plain difference of energies.", "known_error": "This kind missed its check against measurements. The main methods missed five measured migration volumes, all small, by 93% of their mean size on average. Only one was in a host with a gap, germanium, where r²SCAN has the right sign but over twice the size. No saddle's anisotropy was checked. A migration volume can depend on the supercell's size, mostly in oxides and Ge. In r²SCAN a larger supercell changed 13 of 77 migration volumes by over 10% and 0.5 Å³, with a median of 19% among those. Ten of them were among the 32 in oxides, and two among the five in Ge.", "definitions": "Strain and stress are positive in tension. The conventional cell's a lies along x and its b in the plane of x and y, and tensors are listed as xx, yy, zz, yz, xz and xy. The elastic dipole is minus the formation energy's slope in the strain, with the atoms' chemical potentials fixed. The relaxation volume is that energy's slope in the pressure, where 1 Å³ is 6.24 meV/GPa. It's the crystal's change of volume at a fixed number of sites. An atom's listed neighbours are only its nearest, and may leave out bonds that are over about a tenth longer. So these volumes and the series leave out the new site that a vacancy's atom may take elsewhere, which its formation volume and enthalpy would include. A charged defect's values depend on where its electrons go, and have the Fermi level tied to the valence band's top unless they name the conduction band. Where a strain splits either edge, dipoles and slopes take its mean. The barrier is the saddle's energy over the lowest form's, which needn't lie beside it, and leaves out the defect's formation. The migration dipole is the saddle's less the mean over the lowest form's orientations, and a positive migration volume means that pressure raises the barrier. Under biaxial strain the crystal is a film on the named plane with a free face, and under uniaxial stress a bar along the named direction with free sides, both by linear elasticity. Slopes are for the printed orientation under each equivalent plane or direction. The series takes at each sign the one that lowers the energy most, as if the defect could turn, and does so for the form and the saddle separately, so it gives the easiest copy of this hop, which needn't be enough for long-range travel. The barrier's slopes hold only while a strain splits the lowest form's orientations by less than kT.", "notes": ["This charge needn't be the stable one at a given Fermi level.", "The series changes the barrier by more than the margin at which the search met another form. No such rival was strained, so at the larger strains this needn't be the barrier to travel.", "In r²SCAN the correction for the charge's images gives +5 Å³ of the relaxation volume of the lowest form, which is less sure for that."], "host_crystal": {"space_group": "Fm-3m", "a_b_c_Å": {"r²SCAN": [5.438, 5.438, 5.438], "HSE06": [5.468, 5.468, 5.468], "PBEsol": [5.42, 5.42, 5.42]}, "volume_per_atom_Å3": {"r²SCAN": 13.4, "HSE06": 13.62, "PBEsol": 13.27}, "bulk_modulus_GPa": {"r²SCAN": 89, "HSE06": 83, "PBEsol": 86}, "elastic_constants_in_r²SCAN_GPa": {"C11": 172, "C12": 48, "C44": 35}, "band_gap_eV": {"r²SCAN": 8.03, "HSE06": 9.34, "PBEsol": 7.24}, "gap_under_pressure_meV_per_GPa": {"r²SCAN": 67.1, "HSE06": 76.0, "PBEsol": 67.5}}, "lowest_form": {"charge": -2, "net_spin_μB": 0, "structure_in_r²SCAN": {"point_group_within_0.1_Å": "m", "in_words": "One Be lies between the sites, with 4 F at 1.55 to 1.62 Å. A site of Ca, which in the perfect crystal has 8 neighbours at a mean 2.35 Å, is empty, with 3 F at 1.68 to 1.76 Å and 5 F at 2.55 to 2.73 Å from its middle. A site of Ca, which in the perfect crystal has 8 neighbours at a mean 2.35 Å, is empty, with 1 F at 2.17 Å and 7 F at 2.51 to 2.69 Å from its middle. The host's other largest moves are F by 0.69 Å, F by 0.68 Å, F by 0.67 Å and F by 0.38 Å.", "nearest_atoms_Å": ["Be -0.46 -0.46 -0.35", "F -0.15 -0.14 1.13", "F 0.45 0.44 -1.27", "F -1.91 0.02 -0.90", "F -0.01 -1.90 -0.91", "F 0.12 3.00 1.64", "F 3.02 0.09 1.64", "F -2.61 -2.59 1.65", "F 3.09 3.06 1.66", "F -2.67 -2.63 -1.32", "F 3.10 3.12 -1.33", "F 3.19 0.06 -1.35", "F 0.06 3.17 -1.36", "F 0.41 -2.72 1.73", "F -2.75 0.41 1.74"]}, "Bader_charges_and_volumes_in_r²SCAN": "Be +1.79 e and 1.4 Å³; the perfect host's Ca +1.69 e and 11.3 Å³; the perfect host's F -0.85 e and 14.4 Å³", "elastic_dipole_eV": {"r²SCAN": [8.9, 8.9, 6.4, -1.8, -1.8, 1.8], "HSE06": [10.4, 10.4, 7.8, -1.5, -1.5, 1.7], "PBEsol": [9.3, 9.3, 6.9, -1.5, -1.5, 1.7]}, "relaxation_volume_Å3": {"r²SCAN": 14.4, "HSE06": 18.3, "PBEsol": 15.8}, "relaxation_volume_with_the_Fermi_level_at_the_conduction_band_Å3": {"r²SCAN": -7.1, "HSE06": -6.1, "PBEsol": -5.9}}, "saddle": {"charge": -2, "net_spin_μB": 0, "structure_in_r²SCAN": {"point_group_within_0.1_Å": "1", "in_words": "One Be lies between the sites, with 4 F at 1.54 to 1.60 Å. One F has 1 Be at 1.54 Å, 1 Ca at 2.15 Å and 1 Ca at 2.39 Å, and lies 0.96 Å from a site of F, which in the perfect crystal has 4 neighbours at a mean 2.35 Å. One Ca lies between the sites, with 4 F at 2.13 to 2.32 Å. A site of Ca, which in the perfect crystal has 8 neighbours at a mean 2.35 Å, is empty, with 1 F at 1.70 Å, 2 F at 1.87 to 1.91 Å, 2 F at 2.36 to 2.45 Å, 2 F at 2.61 to 2.62 Å and 1 F at 2.85 Å from its middle. A site of Ca, which in the perfect crystal has 8 neighbours at a mean 2.35 Å, is empty, with 7 F at 2.33 to 2.56 Å and 1 F at 3.00 Å from its middle. A site of Ca, which in the perfect crystal has 8 neighbours at a mean 2.35 Å, is empty, with 7 F at 2.30 to 2.65 Å and 1 F at 2.98 Å from its middle. The host's other largest moves are F by 0.66 Å, F by 0.60 Å, F by 0.52 Å and F by 0.30 Å.", "nearest_atoms_Å": ["F 0.35 -0.79 -0.21", "Ca -0.44 1.21 -0.23", "Be -0.17 -2.14 0.33", "F -1.57 -2.56 -0.15", "F 0.31 -2.54 1.75", "F 0.79 -3.01 -0.62", "F 0.58 3.07 -0.34", "F -2.35 0.15 -0.38", "F 0.44 0.27 2.24", "F -2.12 2.81 -0.29", "F 0.61 0.08 -2.96", "Ca 2.02 -1.30 -1.84", "F 0.63 2.93 -3.18", "F -2.25 0.01 -3.22", "F -2.29 2.94 -3.20", "F 3.30 -0.01 -0.55", "F 3.41 2.94 -0.55", "F 3.44 0.01 2.41", "F 3.39 2.98 2.43", "F -2.34 -2.71 2.46"]}, "Bader_charges_and_volumes_in_r²SCAN": "Be +1.78 e and 1.3 Å³; F -0.87 e and 14.7 Å³; Ca +1.71 e and 13.9 Å³", "elastic_dipole_eV": {"r²SCAN": [12.5, 19.4, 6.3, 3.3, -3.8, -1.9], "HSE06": [14.1, 19.9, 8.2, 3.2, -3.7, -1.9], "PBEsol": [13.1, 19.1, 7.4, 3.0, -3.5, -1.8]}, "relaxation_volume_Å3": {"r²SCAN": 22.8, "HSE06": 27.0, "PBEsol": 24.5}, "relaxation_volume_with_the_Fermi_level_at_the_conduction_band_Å3": {"r²SCAN": 1.2, "HSE06": 2.7, "PBEsol": 2.8}}, "hop": {"largest_moves_between_its_ends": "Ca by (0.4, -0.2, 2.2) Å", "barrier_eV": {"r²SCAN": 1.7, "HSE06": 1.59, "PBEsol": 1.6}, "migration_dipole_eV": {"r²SCAN": [4.5, 11.4, -1.7, 3.3, -3.8, -1.9], "HSE06": [4.7, 10.5, -1.2, 3.2, -3.7, -1.9], "PBEsol": [4.7, 10.7, -1.0, 3.0, -3.5, -1.8]}, "migration_volume_Å3": {"r²SCAN": 8.5, "HSE06": 9.0, "PBEsol": 8.9}, "slopes_of_the_barrier": {"meV_per_%_of_biaxial_strain": {"(0 0 1)": {"r²SCAN": -169, "HSE06": -158, "PBEsol": -160}, "(0 1 0)": {"r²SCAN": 36, "HSE06": 19, "PBEsol": 23}, "(1 0 0)": {"r²SCAN": -72, "HSE06": -68, "PBEsol": -70}}, "meV_per_%_of_strain_under_uniaxial_stress": {"[1 1 0]": {"r²SCAN": -17, "HSE06": -13, "PBEsol": -14}, "[1 -1 0]": {"r²SCAN": -73, "HSE06": -69, "PBEsol": -68}, "[1 0 -1]": {"r²SCAN": -46, "HSE06": -50, "PBEsol": -47}, "[0 1 1]": {"r²SCAN": -67, "HSE06": -65, "PBEsol": -63}, "[1 0 1]": {"r²SCAN": 65, "HSE06": 60, "PBEsol": 59}, "[0 1 -1]": {"r²SCAN": 29, "HSE06": 30, "PBEsol": 27}}}, "classical_rates_with_an_assumed_prefactor_of_1e13_per_s": {"at_400_°C": {"log10_of_hops_per_s": {"r²SCAN": 0.3, "HSE06": 1.1, "PBEsol": 1.0}, "factor_at_1_GPa_of_pressure": {"r²SCAN": 0.4, "HSE06": 0.38, "PBEsol": 0.39}, "range_of_the_methods_in_decades": 0.8}}}, "agreement_of_the_methods": "Each of the defect's volumes and slopes has 3 methods. Of the 14 that aren't close to zero, they agree on every sign, and their range is a median 10% of the largest size.", "series_in_r²SCAN": {"hydrostatic_pressure": {"volume_change_%": [-1.5, 0.0, 1.5], "pressure_GPa": [1.39, 0.0, -1.29], "lowest_form": {"mean_distance_from_Be_to_its_4_nearest_F_Å": [1.588, 1.588, 1.588], "mean_distance_from_an_empty_site_of_Ca_to_its_neighbours_Å": [2.405, 2.43, 2.454]}, "saddle": {"mean_distance_from_Be_to_its_4_nearest_F_Å": [1.557, 1.558, 1.56], "mean_distance_from_an_empty_site_of_Ca_to_its_neighbours_less_any_that_has_left_its_site_Å": [2.447, 2.469, 2.491]}, "barrier_eV": [1.768, 1.696, 1.625]}, "biaxial_strain_on_(0 0 1)_unless_another_is_named": {"strain_%": [-2.0, -1.0, 0.0, 1.0, 2.0], "stress_GPa": [-4.1, -1.99, 0.0, 1.87, 3.64], "volume_change_per_unit_strain": 1.44, "lowest_form": {"plane": ["(0 1 0)", "(0 1 0)", null, "(0 0 1)", "(0 0 1)"], "mean_distance_from_Be_to_its_4_nearest_F_Å": [1.584, 1.587, 1.588, 1.587, 1.585], "mean_distance_from_an_empty_site_of_Ca_to_its_neighbours_Å": [2.385, 2.407, 2.43, 2.454, 2.478]}, "saddle": {"plane": ["(0 1 0)", "(0 1 0)", null, "(0 0 1)", "(0 0 1)"], "mean_distance_from_Be_to_its_4_nearest_F_Å": [1.556, 1.558, 1.558, 1.559, 1.56], "mean_distance_from_an_empty_site_of_Ca_to_its_neighbours_less_any_that_has_left_its_site_Å": [2.425, 2.446, 2.469, 2.489, 2.509]}, "barrier_eV": [1.602, 1.659, 1.696, 1.559, 1.433]}, "uniaxial_stress_along_[1 1 0]_unless_another_is_named": {"strain_%": [-1.0, 0.0, 1.0], "stress_GPa": [-1.04, 0.0, 1.02], "volume_change_per_unit_strain": 0.38, "lowest_form": {"direction": ["[0 1 1]", null, "[1 1 0]"], "mean_distance_from_Be_to_its_4_nearest_F_Å": [1.587, 1.588, 1.587], "mean_distance_from_an_empty_site_of_Ca_to_its_neighbours_Å": [2.423, 2.43, 2.436]}, "saddle": {"direction": ["[1 0 1]", null, "[1 -1 0]"], "mean_distance_from_Be_to_its_4_nearest_F_Å": [1.559, 1.558, 1.559], "mean_distance_from_an_empty_site_of_Ca_to_its_neighbours_less_any_that_has_left_its_site_Å": [2.463, 2.469, 2.475]}, "barrier_eV": [1.665, 1.696, 1.657]}}, "run_times": ["r²SCAN relaxation and search for lower states of the perfect supercell, in the DFT code (120 atoms): 142 s on 8 vCPUs (AMD EPYC).", "r²SCAN relaxation and search for lower states, in the DFT code (119 atoms): 221 s on 8 vCPUs (AMD EPYC 9755).", "r²SCAN relaxations and searches for lower states under strain of the perfect supercell, in the DFT code, 7 runs (120 atoms): 178 to 493 s each on 8 vCPUs (AMD EPYC).", "r²SCAN relaxations and searches for lower states under strain, in the DFT code (119 atoms): 1,073 s on 8 vCPUs (AMD EPYC 9755).", "r²SCAN saddle search and search for lower states, in the DFT code (119 atoms): 687 s on 8 vCPUs (AMD EPYC 9755).", "r²SCAN saddle searches and searches for lower states under strain, in the DFT code (119 atoms): 1,286 s on 8 vCPUs (AMD EPYC 9755).", "HSE06 relaxation and search for lower states of the perfect supercell, in the DFT code (120 atoms): 22 s on one H200.", "HSE06 relaxation and search for lower states, in the DFT code (119 atoms): 27 s on one H100.", "HSE06 saddle search and search for lower states, in the DFT code (119 atoms): 25 s on one H100.", "PBEsol relaxation and search for lower states of the perfect supercell, in the DFT code (120 atoms): 75 s on 8 vCPUs (AMD EPYC).", "PBEsol relaxation and search for lower states, in the DFT code (119 atoms): 114 s on 8 vCPUs (AMD EPYC 9755).", "PBEsol saddle search and search for lower states, in the DFT code (119 atoms): 117 s on 8 vCPUs (AMD EPYC 9755)."]}